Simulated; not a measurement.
{"formula": "Ca4Mn2Al2O11", "space_group": "Fmmm", "property": "relaxed structure and formation energy", "method": {"name": "r²SCAN+U (U = 1.7 eV on Mn)", "program": "dft", "known_error": "On oxides and halides with a U in our tests, it missed measured formation enthalpies by 0.03 eV per atom and volumes by 1% on average. Its competing phases and elements may have used any of our builds. Put on one zero, their energies agreed within 0.13 meV per atom in nine of ten, but about one magnetic run in fifty ended in another state."}, "notes": ["A learned potential took the relaxation's first steps, and DFT finished it. No distortion of lower symmetry was looked for, except any that an order of spins or orbitals brings, so the crystal may be unstable against one.", "The hull is built from a list of measured and predicted phases of these elements, in the same method. Most of those were relaxed by a learned potential and then loosely by DFT, which in a few left the potential's cell as it was.", "The energies of the metals with a U, and of O₂, F₂ and Cl₂, each have a shift that is fitted to measured formation enthalpies.", "A label such as Ca1 counts that element's sites, in the structure's order.", "The formation energy is relative to fcc Ca, Mn's fitted energy, fcc Al and O₂'s fitted energy.", "Its gap is called direct or indirect in the zone of the magnetic cell, which is twice as large as the crystal's primitive cell and folds its bands.", "In our tests on oxides, the gap in r²SCAN with a U missed measured ones by 0.5 eV on average, and was about as often too wide as too narrow.", "r²SCAN+U can choose the wrong magnetic order, or give one to a crystal that really has none."], "caution": "Some of these results are doubtful; see the notes after them.", "structure": {"cell": {"a": 7.451, "b": 7.592, "c": 29.24}, "sites": [["Ca", "16m", 0, 0.2216, 0.0711], ["Ca", "16m", 0, 0.2484, 0.1933], ["Mn", "16n", 0.2424, 0, 0.3754], ["Al", "8d", 0.25, 0, 0.25], ["Al", "8g", 0.3243, 0, 0], ["O", "8f", 0.25, 0.25, 0.25], ["O", "8h", 0, 0.3353, 0], ["O", "8i", 0, 0, 0.1315], ["O", "8i", 0, 0, 0.2411], ["O", "8i", 0, 0, 0.3927], ["O", "16j", 0.25, 0.25, 0.1215], ["O", "16n", 0.2013, 0, 0.3157], ["O", "16n", 0.2115, 0, 0.0524]], "relaxed_in": "r²SCAN+U (U = 1.7 eV on Mn)", "before_relaxation": {"source": "a calculated one from the Alexandria database", "space_group": "Fmmm", "cell": {"a": 7.558, "b": 7.758, "c": 29.438}, "sites": [["Ca", "16m", 0, 0.2194, 0.0706], ["Ca", "16m", 0, 0.2495, 0.1917], ["Mn", "16n", 0.2419, 0, 0.3759], ["Al", "8d", 0.25, 0, 0.25], ["Al", "8g", 0.3252, 0, 0], ["O", "8f", 0.25, 0.25, 0.25], ["O", "8h", 0, 0.3372, 0], ["O", "8i", 0, 0, 0.1323], ["O", "8i", 0, 0, 0.2404], ["O", "8i", 0, 0, 0.3944], ["O", "16j", 0.25, 0.25, 0.1206], ["O", "16n", 0.1964, 0, 0.315], ["O", "16n", 0.2082, 0, 0.0518]]}}, "values": {"formation_energy_eV_per_atom": -2.911, "energy_above_hull_meV_per_atom": 43, "band_gap_eV": 0.12, "gap_is_direct": true, "least_direct_gap_eV": 0.12, "density_g_per_cm3": 4.02, "volume_Å3_per_atom": 10.88, "magnetic_order": "antiferromagnetic", "kind_of_order_is_decided_in_this_method": true, "net_moment_μB_per_formula_unit": 0.0, "dimensions_of_bonding": 3, "is_polar": false, "nearest_neighbours_Å": {"Al–O": 1.75, "Mn–O": 1.77, "Ca–O": 2.25}, "neighbours": {"Ca1": "7 O at 2.25 to 2.44 Å [2 more O at 3.06 Å]", "Ca2": "11 O at 2.35 to 2.93 Å [1 more O at 3.16 Å]", "Mn": "6 O at 1.77 to 2.14 Å [MnO₆ octahedron, uneven bonds, angles 84 to 96°]", "Al1": "6 O (2 at 1.88, 2 at 1.90 and 2 at 1.96 Å) [AlO₆ octahedron]", "Al2": "4 O (2 at 1.75 and 2 at 1.81 Å) [AlO₄, with angles of 87, 110 and 122°]", "O1": "2 Al at 1.90 Å (180° apart) and 4 Ca at 2.49 Å", "O2": "2 Al at 1.81 Å (93° apart) and 2 Ca at 2.25 Å", "O3": "2 Mn at 1.93 Å (168° apart) and 4 Ca (2 at 2.44 and 2 at 2.61 Å)", "O4": "2 Al at 1.88 Å (164° apart) and 4 Ca (2 at 2.35 and 2 at 2.71 Å)", "O5": "2 Mn at 1.88 Å (149° apart) and 2 Ca at 2.36 Å", "O6": "2 Mn at 1.90 Å (175° apart) and 4 Ca (2 at 2.39 and 2 at 2.81 Å)", "O7": "1 Mn at 1.77 Å, 1 Al at 1.96 Å (Mn–O–Al 159°) and 4 Ca (2 at 2.44 and 2 at 2.93 Å)", "O8": "1 Al at 1.75 Å, 1 Mn at 2.14 Å and 2 Ca at 2.37 Å"}, "shortest_distances_of_other_pairs_Å": {"Al–Al": 2.62, "Ca–Mn": 2.99, "Ca–Al": 3.13, "Ca–Ca": 3.32, "Mn–Mn": 3.61, "Mn–Al": 3.67}, "lowest_mixture_of_other_formulas": [{"formula": "Ca2MnO4", "space_group": "I4_1/acd", "share_of_atoms": 0.461, "formation_energy_eV_per_atom": -2.784, "structure_is_from": "the Materials Project"}, {"formula": "CaAl2O4", "space_group": "P2_1/m", "share_of_atoms": 0.368, "formation_energy_eV_per_atom": -3.411, "structure_is_from": "the Materials Project"}, {"formula": "Ca2Mn3O8", "space_group": "C2/m", "share_of_atoms": 0.171, "formation_energy_eV_per_atom": -2.432, "structure_is_from": "the Materials Project"}], "energy_above_that_mixture_meV_per_atom": 43}, "notes_on_the_results": {"notes": ["Through its 7 O, Ca1 shares faces with 2 Ca and 2 Mn, edges with 2 Mn, and corners with 7 Ca and 4 Al. Through its 11 O, Ca2 shares faces with 6 Ca, 2 Mn and 4 Al, edges with 2 Mn, and corners with 11 Ca. Through its 6 O, Mn shares faces with 4 Ca, edges with 4 Ca, and corners with 4 Mn (Mn–O–Mn 149 to 175°) and 2 Al. Through its 6 O, Al1 shares faces with 8 Ca, and corners with 2 Mn and 4 Al (Al–O–Al 164 to 180°). Through its 4 O, Al2 shares an edge with 1 Al, and corners with 8 Ca and 2 Mn.", "Another structure of this formula, one from the Materials Project in space group P4/mmm, lies 55 meV per atom above the crystal.", "Occupations of the d shells' natural orbitals, out of 1 for each spin, with U = 1.7 eV on Mn: Mn, majority 0.99 × 3, 0.49, 0.45 and minority 0.32, 0.30, 0.17 × 2, 0.15.", "The electrons with a U may settle in several states, and this is the lowest that a search found in this cell."]}, "run_times": {"relaxation_and_ground_state": ["The learned potential PET-OMat, first guess at the structure, which DFT may not use (38 atoms): 12 s on 4 vCPUs (AMD EPYC).", "r²SCAN+U single point, 45 runs (spin-polarised): from 13 s (38 atoms, 25 k-points) to 2.7 min (38 atoms, 320 k-points) on 16 vCPUs (AMD EPYC), summing to 23 min.", "r²SCAN+U single point (38 atoms, 40 k-points, light settings): 33 s on 4 vCPUs (AMD EPYC).", "r²SCAN+U search for the lowest filling of the orbitals (38 atoms, 9 k-points, spin-polarised, light settings): 29 s on 4 vCPUs (AMD EPYC).", "r²SCAN+U search for the lowest filling of the orbitals (76 atoms, 6 k-points, spin-polarised, light settings): 20 s on 16 vCPUs (AMD EPYC).", "r²SCAN+U relaxation, 4 runs (spin-polarised): from 37 s (38 atoms, 40 k-points, 7 steps) to 2.0 min (38 atoms, 96 k-points, 6 steps) on 16 vCPUs (AMD EPYC), summing to 4.8 min.", "r²SCAN+U single point with band energies, 2 runs (76 atoms, 160 k-points, spin-polarised): 2.2 min (bands at 22 k-points) and 3.6 min (bands at 74 k-points) on 16 vCPUs (AMD EPYC).", "Together these used 9.2 vCPU-hours."]}}